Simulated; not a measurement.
{"formula": "Cs4CdCl6", "space_group": "R-3c", "property": "refractive index and optical absorption", "method": {"name": "r²SCAN+rVV10 by independent particles, moved to HSE06's gap, without excitons, local fields, phonons or spin–orbit coupling", "program": "dft", "known_error": "In our tests on 54 crystals with direct gaps over 1.2 eV, it missed the refractive index measured below the gap by 3% on average, while Abbe numbers were about a quarter too high, and absorption near the edge was often only half the measured."}, "notes": ["The onsets rest on HSE06's gap, which is too narrow in such halides, and leave out excitons, which lower a real edge and so take back part of that error. In our tests on five, that gap lay from 1.5 eV under the measured edge of absorption to 0.3 above it.", "The remaining notes are on the crystal's structure and ground state.", "The gap of a halide in r²SCAN+rVV10 is typically 25 to 35% too narrow, by our tests."], "structure": {"cell": {"a": 12.767, "c": 16.403}, "sites": [["Cs", "6a", 0, 0, 0.25], ["Cs", "18e", 0.3668, 0, 0.25], ["Cd", "6b", 0, 0, 0], ["Cl", "36f", 0.0217, 0.1807, 0.4061]], "relaxed_in": "r²SCAN+rVV10", "starting_structure": "a calculated one from the Alexandria database"}, "values": {"refractive_index_at_long_wavelengths": 1.66, "electronic_permittivity": 2.75, "refractive_index_at_589_nm": 1.68, "refractive_index_at_589_nm_by_polarisation": {"across c": 1.68, "along c": 1.69}, "birefringence_at_long_wavelengths": 0.008, "birefringence_at_589_nm": 0.009, "abbe_number": 44, "onset_of_direct_absorption_at_1_per_μm_eV": 5.61, "onset_above_band_gap_eV": 0.16, "onset_of_direct_absorption_at_10_per_μm_eV": 6.17, "direct_absorption_at_589_nm_per_μm": 0, "efficiency_of_an_ideal_solar_cell_0.5_μm_thick_by_direct_absorption_percent": 0.0}, "measured": ["Measured: refractive index 1.748 (at 589 nm, greatest principal value).", "Measured: refractive index 1.74 (at 589 nm, middle principal value)."], "ground_state": {"method": "r²SCAN+rVV10", "program": "dft", "energy_above_hull_meV_per_atom": 6, "magnetic_order": "none"}, "notes_on_the_results": {"notes": ["Every transition is moved up by 0.81 eV, which makes the least direct gap 5.48 eV, as in HSE06. The band gap in HSE06 is 5.45 eV, and without phonons nothing is absorbed between the two.", "The transition across r²SCAN+rVV10's least direct gap, at Γ, is forbidden or nearly so: its Kane energy 2|p|²/m is under 0.01 eV. The first transition at that point whose mean Kane energy is 1 eV or more lies 0.13 eV higher.", "The polarisations' onsets lie close together: their spread, from where one reaches 1 per μm to where all do, is 0.01 eV.", "Up to 12 eV, the mean ε₂, smoothed by 0.1 eV, has peaks of 1.0 at 6.5 eV, 3.0 at 7.8 eV, 3.1 at 9.4 eV and 3.0 at 10.4 eV."]}, "run_times": {"this_property": ["HSE06 single point with band energies (22 atoms, 2×2×2 k-mesh, bands at 2 k-points): 36 s on 16 vCPUs (Intel Xeon).", "r²SCAN+rVV10 single point with independent-particle optics (22 atoms, 3×3×3 k-mesh, 229 bands, k·p interpolation between the k-points): 72 s on 4 vCPUs (Intel Xeon).", "r²SCAN+rVV10 single point with independent-particle optics (22 atoms, 3×3×3 k-mesh, 1 k-point for the optics, 70 empty bands): 58 s on 4 vCPUs (Intel Xeon).", "Together these used 18 vCPU-minutes."]}}